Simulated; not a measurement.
{"film": "amorphous In–Ga–Zn oxide (In:Ga:Zn = 1:4:1)", "defect": "one added H", "method": "Plane-wave PAW DFT in VASP 6.6.1, with the potentials In_d, Ga_d_GW, Zn, O and H, at 450 eV, in a periodic amorphous cell of about 72 metal atoms, made self-consistent at the one k-point (¼, ¼, ¼). Each run begins with a rough one in PBEsol, which in a charged cell gives a BRMIX warning, as it starts from neutral atoms. Every run is a single point at a structure that r²SCAN relaxed in our DFT code, in a cell that a learned potential had quenched. A defect's structure is a minimum from a search about one site. It needn't be the lowest there, nor its charge the stable one. The cell has one defect for about 100 O, and a uniform background cancels any charge. Its O are matched to the perfect film's by the least movement, which also names any vacant site, and a distance from the defect is from the nearest of that site and its H. r²SCAN and LAK are meta-GGAs, and HSE06 is a screened hybrid. A shift is a core electron's binding energy, as XPS sees it, less its element's mean in the perfect cell. An initial-state shift has no hole, and is that of the depth of r²SCAN's 1s level, for the metals too. A shift with the hole comes from the cost in total energy of taking an electron from one atom's O 1s, In 3d, Ga 2p or Zn 2p shell and out of the cell, while the valence electrons relax, without spin, and the atoms and the other core electrons are held. That cost less the 1s level's depth is set against its mean over eight O, or two atoms of that metal, drawn at random from the perfect cell, and the difference is added to the initial-state shift. A defect's cell is aligned with the perfect one on the levels of the half of the atoms that lie furthest from the defect. The atoms described are any hydroxyl's O, the nearest metal to any H on metal and, where electrons are trapped, the nearby metal or pair of metals whose spheres gain most s electrons in r²SCAN. Beside an H, those must also match the metals that hold the electrons in our DFT code. If that leaves no O or no metal, the most changed one is added, which is that within 4 Å whose 1s level the defect moves most, up or down. In, Ga and Zn count as bonded to O within 2.65, 2.35 and 2.5 Å, and to H within 2.45, 2.2 and 2.25, and H to O within 1.3.", "film's_making": "The film is modelled by 8 cubic, periodic and stoichiometric cells of 174 atoms, with no surface and no hydrogen of their own. A learned potential cooled each from a melt, at 10 K/ps from 1,900 to 700 K, at no pressure. r²SCAN relaxed the cells to zero pressure, though a cube keeps a shear stress of about 1 GPa, and aged them: it put a vacancy (neutral, and +2) or a proton at each O, or a hydride beside each metal atom, relaxed, undid that and relaxed again, and kept any form that was over 0.04 eV lower with no O–O or metal–metal bond. A wider search can still find lower ones. A sputtered or ALD film isn't made so, and its structure may differ.", "known_errors": "An initial-state shift can have the wrong sign beside a defect: in our first 450 or so defects, r²SCAN's hole added 0.4 to 1.0 eV at a hydroxyl, and took 0.3 to 1.0 eV from a metal with trapped electrons, 0.2 ± 0.1 from a hydride's metal and 0.1 ± 0.2 from an O beside a vacancy. Beside a charged defect that was alone, with no free carriers, the shifts would be roughly 0.2 eV higher for each positive charge and lower for each negative one, which can be 100% of them, and that isn't added. The few drawn atoms leave the zero of the shifts with a hole unsure by about 0.04 eV, or 8% of a shift of 0.5 eV. In five defects' cells, a cutoff of 600 eV or four k-points moved r²SCAN's shifts by at most 0.01 eV, or 2% of their mean size. Between gases, such shifts were within about 5% of those of PySCF with all electrons, though each metal had only two or three gases. No larger cell was tried, and no second code has repeated a film.", "lab_check": "Against hydroxyls' measured O 1s shifts in eight crystalline hydroxides and oxyhydroxides, r²SCAN's were 14% (0.16 eV) off on average, mostly too small, which passes our bar of 25%. LAK's and HSE06's were 12% off. In amorphous InGaZnO₄, ZnGa₂O₄ and ZnAl₂O₄, seven separations of O 1s from a metal's line, less the same in that metal's own oxide, were 92% (0.23 eV) off in r²SCAN, which misses that bar, though the sources themselves scatter by 0.1 to 0.3 eV. The shifts of metal–metal bonds in GaSe and InSe had the right sign and were 33% too small, but are too few for a test. No shift at a vacancy or a hydride was checked.", "series": "XPS shifts: added H atoms in amorphous In–Ga–Zn oxide (In:Ga:Zn = 1:4:1)", "cell": {"name": "cell 6, site 136", "atoms_with_no_defect": "In12 Ga48 Zn12 O102", "side_Å": 13.08, "film's_density_g/cm³": 5.53}, "charge": "−1", "hydrogen_is": "H on metal", "atoms_within_4_Å_of_the_defect_or_described_below,_by_their_numbers_in_this_cell,_xyz_in_Å": "H 174: 0.00 0.00 0.00; Zn 66: 1.49 0.27 -0.70; In 10: -1.66 0.74 -0.07; O 136: 1.90 -1.40 0.61; O 86: 1.09 -1.30 -1.90; O 109: -0.54 2.47 0.62; O 130: -1.53 0.59 2.19; O 94: -2.51 -1.17 -0.52; Ga 46: -0.09 1.72 2.24; Ga 57: 1.20 -2.60 -0.60; O 159: 1.28 2.06 -1.67; O 77: 1.44 0.80 2.52; O 161: -1.68 1.44 -2.11; Ga 31: 0.70 3.30 -0.43; O 138: 3.26 1.04 -0.16; In 3: 1.76 -1.34 2.62; Zn 71: -1.99 -3.02 -0.35; O 85: -0.21 -3.67 -0.29; O 116: -3.82 1.10 0.28", "about_this_form": ["This form came from a search for H on metal, which usually isn't the lowest at this charge: in r²SCAN a hydroxyl beside a metal–metal bond is often lower."], "atoms": [{"line": "O 1s of atom 85", "is": "the most changed O within 4 Å", "neighbours_(and_how_many_O_each_metal_has)": "Ga at 1.80 Å (4 O), Zn at 1.89 Å (4 O), In at 2.19 Å (6 O)", "from_the_defect_Å": 3.69, "in_the_perfect_film": "Ga at 1.82 Å (4 O), Zn at 2.00 Å (4 O), In at 2.12 Å (6 O)", "moved_from_there_Å": 0.2, "initial-state_shift_in_r²SCAN_eV": -0.6, "of_which_the_change_from_the_perfect_film_eV": 0.5, "shift_with_the_hole_eV": {"r²SCAN": -0.66, "LAK": -0.7, "HSE06": -0.71}}, {"line": "Zn 2p of atom 66", "is": "the nearest metal to an H on metal", "neighbours": "O at 2.00, 2.02, 2.04 and 2.17 Å; H at 1.67 Å; nearest metal Ga at 2.89 Å", "from_the_defect_Å": 1.67, "in_the_perfect_film": "O at 1.92, 1.94, 1.95 and 2.04 Å; nearest metal Ga at 2.79 Å", "moved_from_there_Å": 1.17, "initial-state_shift_in_r²SCAN_eV": -0.01, "of_which_the_change_from_the_perfect_film_eV": -0.13, "shift_with_the_hole_eV": {"r²SCAN": -0.31, "LAK": -0.33, "HSE06": -0.35}}], "other_atoms_within_4_Å": {"columns": "the atom (and its neighbours), its distance from the defect in Å, its initial-state shift in r²SCAN, and the change in that from the perfect film, in eV", "rows": ["In 10 (5 O and 1 H, was 5 O) 1.82 -0.28 -0.46", "O 136 (InGaZn) 2.44 -0.67 -0.14", "O 86 (Ga2Zn) 2.55 -0.34 -0.31", "O 109 (InGa2) 2.61 -0.37 -0.40", "O 130 (InGa2) 2.74 -0.51 -0.28", "O 94 (InGaZn) 2.82 -0.45 -0.15", "Ga 46 (4 O) 2.83 -0.38 -0.21", "Ga 57 (4 O) 2.93 -0.59 -0.07", "O 159 (InGaZn) 2.94 -0.29 -0.22", "O 77 (InGaZn) 3.01 -0.28 -0.06", "O 161 (In2Ga) 3.06 0.03 -0.09", "Ga 31 (4 O) 3.40 -0.21 -0.11", "O 138 (Ga2Zn) 3.43 0.03 -0.45", "In 3 (5 O, was 6 O) 3.43 0.08 0.24", "Zn 71 (4 O) 3.63 -0.39 0.12", "O 116 (InGa2) 3.98 0.19 -0.27"]}, "initial-state_shifts_in_r²SCAN_of_the_cell's_102_O": {"mean_change_from_the_perfect_film_of_the_11_within_4_Å_eV": -0.17, "greatest_eV": {"here": 0.98, "at_the_same_sites_in_the_perfect_film": 0.88}, "number_over_+0.8_eV": {"here": 1, "at_the_same_sites_in_the_perfect_film": 1}}, "rough_addition_to_the_shifts_beside_the_defect_if_it_were_alone,_with_no_background_or_free_carriers,_as_a_point_charge_in_the_film's_calculated_static_permittivity_eV": -0.21, "mean_seconds_for_one_hole_on_16_vCPUs,_with_the_last_two_starting_from_r²SCAN's_orbitals": {"the start in PBEsol": 274, "r²SCAN": 456, "LAK": 446, "HSE06": 2956}, "run_times": ["r²SCAN ground state, with core levels and field gradients, in VASP, 2 runs (174 to 175 atoms): 579 to 586 s each on 16 vCPUs (Intel Xeon).", "single points with a core hole in r²SCAN, then LAK, then HSE06, in VASP, 2 runs (175 atoms): 3,536 to 4,732 s each on 16 vCPUs (AMD EPYC, Intel Xeon).", "LAK ground state, with core levels and field gradients, in VASP (175 atoms): 969 s on 16 vCPUs (AMD EPYC).", "HSE06 ground state, with core levels and field gradients, in VASP (175 atoms): 2,286 s on 16 vCPUs (Intel Xeon)."]}